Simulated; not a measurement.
{"material": "amorphous MgAl₂O₄", "defect": "interstitial F", "method": "These results are calculated by density functional theory, in the hybrid HSE06 unless a key names another functional. The film is modelled by 6 periodic cells, with no surface, which were chosen from 8 for a low energy and a wide gap. First the learned potential PET-MAD-S 1.6 quenched them from the melt at about 60 K/ps, with springs to keep hot anions from pairing. r²SCAN then aged each by keeping whichever of over 100 local disturbances lowered it, and r²SCAN+rVV10 relaxed it to zero stress. Plain r²SCAN then relaxed its atoms once more. Each site is a random hollow of a cell. The film only relaxes about the defect, and isn't melted or annealed with it, so an impurity that was there during growth may be bonded otherwise. The search can move the defect by a bond or more, and to another place at each charge. Our plane-wave PAW DFT code relaxed each charge at fixed volume and spin, first in r²SCAN (500 eV) from distorted starts and from the neighbouring charges' structures, and then in HSE06 (450 eV) from the best of those, at the k-point (¼, ¼, ¼), with Γ too for the band edges. Spin–orbit coupling and zero-point motion are left out. Charged cells have Kumagai and Oba's correction, and vertical levels that of Gake et al., both in our own code, with the film's dielectric constants from perturbation theory in r²SCAN, at Γ in one to three of its cells.", "known_error": "In our tests, mostly on vacancies, H and main-group guests in oxides and nitrides, a site's thermodynamic level in HSE06 moved by 0.05 eV in VASP at the same structures (root mean square), by 0.2 in a cell four times as large, and by 0.2 with 60% more starts, which moved a mean of six sites by 0.1. Most hardly moved, and a few by 1 eV or more. Those starts moved HSE06's vertical levels by 0.4 eV, and formation energies in both HSE06 and r²SCAN by 0.2, apart from two sites in Si₃N₄. Where we compared them, HSE06's gaps of such cells lay from about 1.5 eV under measured ones (SiO₂ and AlN) to about 1 over (Nb₂O₅), so whether a level near an edge is in a real film's gap isn't settled.", "check_against_measurements": "In HSE06, eleven vertical levels in amorphous oxides were 0.9 eV from measured absorption, photoemission and detrapping energies (root mean square), which misses our bar of 0.6, though an absorption also has the attraction that these leave out. The error in a change was 1.2 eV, against 2.1 for predicting none. HSE06's thermodynamic levels in two silicate glasses failed against redox potentials in melts: under 80% of pairs were in order, and changes were worse than predicting none. A melt compensates each charge and these cells don't, and the errors follow the defect's charge, by about 1 eV for each unit.", "definitions": "A level is the Fermi level at which two relaxed charges are equal in energy, whatever barrier lies between them. A vertical level keeps the atoms of its first charge, and has no attraction between electron and hole. Each method's edges are its own highest filled and lowest empty levels of the same cell with nothing added. They can be tail states, and they and the film's own traps can lie on the miscoordinated atoms that a fast quench leaves. U is the level at which a charge gains an electron less that at which it loses one. It is given only at sites where every carrier is on or beside the defect, so its mean needn't be the difference of the mean levels. A carrier counts as spread if under about half of it lies in a sphere of 15 atoms' volume. So small a cell can't hold a shallow, hydrogen-like state. A state with no unpaired electron is spin-restricted. Each method has its own state of each charge, which is the lowest that it found, except that one with a spread carrier has to be 0.7 eV lower to count, and one with a carrier trapped elsewhere 0.5 eV. Charges that weren't tried can be lower, as the film itself can trap further carriers. A bond is any contact within 0.45 Å of the covalent radii's sum that no third atom bridges at over 80°. Formation energies have the Fermi level at the method's own valence edge, and exchange atoms with F₂ molecules. They leave out what the glass itself gained, where undoing the defect shows a gain. An atom's spin or share is that in its Voronoi cell.", "charges_tried": ["0", "−1"], "site": "4 of 6", "place_angstrom": [3.33, 10.01, 5.55], "the_host_cells_atoms_by_number_of_bonds_in_r2scan": {"Al": {"4": 17, "5": 12, "6": 1}, "Mg": {"4": 2, "5": 10, "6": 3}, "O": {"3": 31, "4": 28, "5": 1}}, "structure_before_relaxing_made_from_the_r2scan_host": {"lattice_angstrom": [[10.444, 0.222, -0.094], [0.224, 10.214, -0.147], [-0.093, -0.145, 10.696]], "positions_angstrom": {"Al1": [1.56, 7.45, 5.1], "Al2": [9.04, 6.85, 1.68], "Al3": [9.81, 1.46, 1.77], "Al4": [3.2, 3.42, 0.84], "Al5": [8.44, 3.86, 2.87], "Al6": [8.09, 1.88, 8.45], "Al7": [9.81, 1.36, 4.62], "Al8": [7.35, 6.23, 4.12], "Al9": [9.14, 6.56, 6.67], "Al10": [1.12, 4.91, 5.64], "Al11": [6.88, 1.6, 2.47], "Al12": [9.56, 4.02, 7.74], "Al13": [4.34, 8.57, 5.95], "Al14": [4.89, 1.39, 5.29], "Al15": [9.99, 6.61, 9.59], "Al16": [1.63, 2.19, 6.66], "Al17": [5.8, 3.65, 0.7], "Al18": [0.41, 9.26, 9.66], "Al19": [5.21, 4.76, 3.37], "Al20": [2.48, 5.48, 3.13], "Al21": [4.63, 5.59, 9.39], "Al22": [2.87, 0.14, 8.32], "Al23": [5.43, 0.89, 10.17], "Al24": [9.54, 8.55, 4.09], "Al25": [2.09, 7.3, 8.08], "Al26": [6.61, 6.91, 7.16], "Al27": [8.11, 9.04, 8.88], "Al28": [4.19, 0.54, 2.51], "Al29": [6.11, 6.61, 1.08], "Al30": [0.45, 1.93, 9.69], "Mg31": [7.06, 9.34, 1.25], "Mg32": [1.3, 8.36, 2.09], "Mg33": [10.09, 9.68, 6.64], "Mg34": [7.19, 3.07, 5.45], "Mg35": [5.02, 8.3, 9.54], "Mg36": [2.17, 4.36, 9.06], "Mg37": [2.09, 2.47, 3.36], "Mg38": [4.05, 5.4, 6.24], "Mg39": [6.93, 9.64, 4.4], "Mg40": [0.44, 4.18, 1.06], "Mg41": [4.25, 7.99, 2.67], "Mg42": [4.82, 2.73, 8.03], "Mg43": [2.34, 0.21, 0.55], "Mg44": [2.3, 10.03, 4.06], "Mg45": [2.82, 6.97, 0.18], "O46": [9.09, 5.72, 8.35], "O47": [3.42, 5.05, -0.1], "O48": [1.19, 6.08, 9.14], "O49": [3.03, 9.58, 2.22], "O50": [10.14, 7.71, 5.7], "O51": [7.15, 3.19, 1.75], "O52": [6.05, 5.21, 0.01], "O53": [2.13, 6.29, 6.5], "O54": [0.07, 0.75, 0.32], "O55": [0.87, 3.11, 7.97], "O56": [8.77, 2.72, 4.21], "O57": [1.8, 3.33, 5.32], "O58": [7.84, 7.93, 4.11], "O59": [1.18, 5.92, 4.21], "O60": [5.8, 6.38, 2.85], "O61": [5.37, 2.8, 6.18], "O62": [1.35, 0.5, 9.12], "O63": [10.02, 5.01, 6.24], "O64": [6.7, 9.49, 9.87], "O65": [6.29, 1.48, 4.11], "O66": [3.06, 1.74, 1.6], "O67": [0.76, 8.47, 8.05], "O68": [2.63, 6.87, 2.15], "O69": [5.97, 6.66, 8.73], "O70": [1.65, 8.66, 0.1], "O71": [5.64, 9.43, 2.85], "O72": [3.16, 1.57, 7.33], "O73": [8.26, 0.61, 2.05], "O74": [6.42, 1.73, 8.91], "O75": [8.63, 5.62, 2.92], "O76": [0.89, 8.78, 4.16], "O77": [5.43, 9.94, 5.75], "O78": [9.87, 8.18, 2.36], "O79": [3.94, -0.04, 9.73], "O80": [4.83, 7.7, 0.66], "O81": [3.22, 8.86, 7.28], "O82": [6.76, 4.44, 4.1], "O83": [4.64, 3.85, 2.01], "O84": [7.59, 6.01, 5.95], "O85": [9.02, 10.15, 4.85], "O86": [0.5, 1.07, 3.29], "O87": [0.56, 0.92, 6.05], "O88": [10.03, 6.04, 0.49], "O89": [8.81, 0.24, 8.41], "O90": [9.7, 3.21, 1.79], "O91": [2.01, 4.08, 2.23], "O92": [7.96, 8.05, 7.43], "O93": [8.31, 2.92, 7.04], "O94": [5.66, 0.99, 1.31], "O95": [7.58, 7.48, 1.01], "O96": [4.03, 4.53, 8.05], "O97": [3.52, 1.23, 4.17], "O98": [3.22, 8.22, 4.66], "O99": [5.18, 7.06, 6.16], "O100": [3.52, 7.06, 9.07], "O101": [1.53, 3.05, 10.5], "O102": [9.43, 8.31, 9.82], "O103": [4.6, 2.6, 10.32], "O104": [3.79, 5.1, 4.29], "O105": [9.31, 2.89, 9.31], "F106": [3.33, 10.01, 5.55]}}, "gap_in_hse06_ev": 5.07, "gap_in_r2scan_ev": 3.99, "levels": [{"charges": "0/−1", "above_valence_edge_in_hse06_ev": 0.52, "below_conduction_edge_in_hse06_ev": 4.55, "above_valence_edge_in_r2scan_ev": -0.18, "notes_on_hse06": ["Here the spin changes on the atoms beside the F, and hardly on the F itself."]}], "vertical_levels": [{"from_charge": "0", "to_charge": "−1", "above_valence_edge_in_hse06_ev": 2.82, "below_conduction_edge_in_hse06_ev": 2.25}], "states_in_hse06": [{"charge": "0", "unpaired_electrons": 1, "carriers": "on or beside the defect", "lowest_of_the_charges_tried_at_fermi_levels": "below 0.52 eV", "formation_energy_in_hse06_ev": -0.88, "formation_energy_in_r2scan_ev": -1.21, "bonds_of_the_added_F": "Al at 1.81, Mg at 1.93 Å", "atoms_with_most_spin": [{"atom": "O87", "spin": 0.64, "from_the_added_atom_angstrom": 2.2, "bonds": "Al at 1.81, Al at 1.96 Å"}, {"atom": "O93", "spin": 0.31, "from_the_added_atom_angstrom": 4.5, "bonds": "Al at 1.80, Al at 1.86, Mg at 2.00 Å"}], "other_minima": [{"uncorrected_energy_over_this_in_hse06_ev": -0.4, "unpaired_electrons": 1, "carriers": "some trapped elsewhere in the film"}], "unpaired_electrons_tried_in_either_method": [1], "starts": {"HSE06": 2, "r²SCAN": 14}, "largest_force_ev_per_angstrom": 0.033, "relaxed_positions_of_atoms_that_moved_over_0.15_angstrom": {"Al7": [9.66, 1.42, 4.69], "Al9": [9.17, 6.37, 6.48], "Al10": [1.16, 4.74, 5.78], "Al12": [9.71, 3.97, 7.56], "Al30": [0.44, 1.81, 9.95], "Mg33": [9.66, 9.33, 6.76], "O46": [9.24, 5.7, 8.17], "O55": [1.11, 3.67, 7.56], "O56": [8.61, 2.66, 4.05], "O57": [1.87, 3.24, 5.18], "O59": [1.21, 5.81, 4.32], "O63": [9.88, 4.86, 5.93], "O69": [6.05, 6.78, 8.77], "O72": [3.12, 1.76, 7.61], "O86": [0.44, 1.08, 3.45], "O87": [-0.17, 1.63, 6.44], "O89": [8.85, 0.21, 8.6], "O92": [7.9, 8.28, 7.43], "O96": [4.18, 4.61, 8.03], "O105": [9.54, 2.86, 9.1], "F106": [1.96, 10.76, 5.78]}}, {"charge": "−1", "unpaired_electrons": 0, "lowest_of_the_charges_tried_at_fermi_levels": "above 0.52 eV", "formation_energy_in_hse06_ev": -0.36, "formation_energy_in_r2scan_ev": -1.39, "correction_included_in_hse06_ev": 0.14, "bonds_of_the_added_F": "Al at 1.81, Mg at 1.89 Å", "unpaired_electrons_tried_in_either_method": [0], "starts": {"HSE06": 1, "r²SCAN": 11}, "largest_force_ev_per_angstrom": 0.023, "relaxed_positions_of_atoms_that_moved_over_0.15_angstrom": {"Al3": [9.81, 1.47, 1.93], "Al7": [9.73, 1.44, 4.76], "Al9": [9.21, 6.24, 6.44], "Al10": [1.23, 4.68, 5.81], "Al12": [9.81, 3.45, 7.19], "Al16": [1.81, 2.17, 6.53], "Al26": [6.69, 7.05, 7.21], "Al27": [8.01, 9.08, 9.03], "Al30": [0.44, 1.79, 9.92], "Mg33": [9.59, 9.25, 6.79], "O46": [9.11, 5.96, 8.14], "O50": [10.07, 7.59, 5.64], "O54": [0.06, 0.74, 0.48], "O55": [1.22, 3.67, 7.48], "O56": [8.61, 2.62, 4.06], "O57": [2.01, 3.24, 5.13], "O59": [1.23, 5.77, 4.34], "O63": [9.91, 4.75, 5.89], "O64": [6.65, 9.53, 10.03], "O72": [3.16, 1.74, 7.66], "O81": [3.25, 8.88, 7.43], "O84": [7.55, 6.16, 5.9], "O85": [9.13, 10.12, 4.96], "O86": [0.47, 1.08, 3.46], "O87": [0.02, 1.78, 6.36], "O88": [9.93, 6.0, 0.39], "O89": [8.84, 0.23, 8.62], "O92": [7.75, 8.45, 7.42], "O93": [8.1, 2.85, 7.0], "O96": [4.21, 4.6, 8.03], "O97": [3.61, 1.22, 4.0], "O105": [9.59, 2.78, 8.95], "F106": [2.22, 10.7, 5.76]}}]}